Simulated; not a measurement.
{"subject": "a clean grain boundary", "material": "Rh (fcc)", "boundary": "Σ61 (954)[-111] symmetric tilt boundary", "method": "Plane-wave PAW DFT in our DFT code, at 0 K, without vibrations or spin–orbit coupling. The cell is a periodic bicrystal of 138 atoms, with two equivalent boundaries about 12 Å apart. r²SCAN relaxed its atoms (to 0.01 eV/Å, from a shaken start in place of the program's test for saddles) and its third vector, with the other two held at r²SCAN's bulk lattice. The boundary's energy is the bicrystal's excess over the perfect crystal, on the same k-points in the plane. The work of separation is the energy to part one boundary into two faces in the same repeat, so it has no plastic work and no larger reconstruction. The faces are as the cut leaves them, and may keep part of the boundary. r²SCAN relaxed the faces on a coarser mesh, and their energy is on the bicrystal's. The values in PBEsol and RPBE are single points on r²SCAN's structures, scaled evenly to each method's own bulk volume. The bicrystal's mesh has 44 k-points, a Gaussian smearing of 0.15 eV is extrapolated to none, and the smooth cutoff's middle is 450 eV in r²SCAN, 450 eV in PBEsol and 450 eV in RPBE. The search for lower electronic states was on for these energies.", "search": "Potentials only proposed the structures. 1,798 trials, many with annealing, varied the grains' slide and the boundary's number of atoms, in one coincidence cell alone. Most ran on the learned potential NEP89, and the learned potential PET-MAD ranked the best. The first two searches, which were independent, ended on the same energy. r²SCAN relaxed 3 candidates, and this is the lowest that ended soundly, or the simplest within 0.003 J/m² plus 0.7% of it. The cut is the weakest that the potential found among 125 flat and wavy ones, with the two weakest compared in r²SCAN.", "lab_check": "This sort missed its lab check, of clean boundaries in metals. The median of three of our higher-energy boundaries stood for a polycrystal. The energies were measured hot, and ours are at 0 K. Works of separation are unchecked.", "our_tests": "These are of samples from all our crystals. Of 62 boundaries searched again, about three times as long and from other seeds, 4 fell by 3 to 5% in energy and no other by over 1%. In 30, grains 1.7 times as thick changed the energy by 1.3% on average (at most 6.5%), and the excess volume by 0.03 Å (10% of its mean). Relaxing 13 again, with no symmetry and the program's own tolerances and test for saddles, left 12 within 0.5%, while one grain of the other transformed. On six, VASP's r²SCAN was within 3% of our DFT code's in the work of separation, and in the energy within 4%, or 0.003 J/m² for a twin of 0.02.", "geometry": {"relation": "The upper grain is the lower one turned by 180° about the boundary's normal.", "disorientation_deg": 52.7, "lower_grain's_directions": {"x": "[-111]", "y": "[1 -13 14]"}, "r²SCAN_lattice_constants_A": [3.801, 3.801, 3.801], "in_series": ["symmetric tilt about [-111], at 52.7° (the tilt angle, which is 0° on (110))"]}, "boundary_energy_J_m2": {"r²SCAN": 1.348, "PBEsol": 1.508, "RPBE": 1.224}, "work_of_separation_J_m2": {"r²SCAN": 3.94, "PBEsol": 4.24, "RPBE": 3.07}, "agreement": "The methods agree on the sign of the boundary's energy, and span 21% of r²SCAN's value. The methods agree on the sign of the work of separation, and span 30% of r²SCAN's value.", "r²SCAN_plain_faces": {"about": "r²SCAN relaxed the perfect crystal's slab, 14 Å thick or more and in its smallest repeat, at the flat cut on this plane that the potential found weakest. Where the grains' planes differ, it's the mean of their two slabs. The work to those faces is the work of that cleaving less the boundary's energy.", "work_of_cleaving_the_perfect_crystal_J_m2": 5.3, "work_of_separation_to_those_faces_J_m2": 3.95}, "r²SCAN_form": {"about": "A bond joins atoms within 3.24 Å. An atom is disturbed if its nearest shells, of twelve or more atoms, lie, as a root mean square, over a tenth of the shortest bond from their places in either grain. A hole's radius is the distance from its middle to the nearest nucleus. Counts are for one boundary.", "excess_volume_A3_per_A2": 0.26, "repeat_in_coincidence_cells": 1, "repeat's_area_A2": 79.8, "the_boundary's_plane_is": "a glide plane", "disturbed_atoms_per_nm2": 35.1, "net_bonds_missing_per_nm2": 22.6, "bonds_cut_in_separation_per_nm2": 35.1, "shortest_distances_A": {"bicrystal": {"Rh–Rh": 2.49}, "bulk": {"Rh–Rh": 2.69}}, "roomiest_hole's_radius_A": {"bicrystal": 2.21, "bulk": 1.9}}, "r²SCAN_sites": {"about": "The 12 most disturbed of the boundary's unlike sites, and then the bulk's.", "columns": ["element", "height_over_the_boundary_A", "in_each_repeat", "bonds", "shortest_bond_A", "mean_bond_A", "voronoi_volume_A3", "bader_charge_e"], "rows": [["Rh", 0.49, 2, 9, 2.49, 2.56, 13.5, -0.01], ["Rh", 0.52, 2, 10, 2.55, 2.63, 14.2, 0.01], ["Rh", 0.55, 2, 10, 2.58, 2.66, 14.7, 0.0], ["Rh", 0.58, 2, 10, 2.55, 2.7, 15.4, 0.01], ["Rh", 0.85, 2, 11, 2.49, 2.75, 15.2, 0.02], ["Rh", 1.3, 2, 11, 2.51, 2.64, 13.5, -0.02], ["Rh", 1.34, 2, 11, 2.57, 2.65, 13.7, -0.01], ["Rh", 1.38, 2, 11, 2.59, 2.67, 14.1, -0.01], ["Rh", 1.42, 2, 11, 2.64, 2.72, 15.0, -0.02], ["Rh", 2.11, 2, 11, 2.66, 2.72, 15.3, 0.01], ["Rh", 2.0, 2, 11, 2.65, 2.7, 14.9, 0.01], ["Rh", 1.95, 2, 11, 2.65, 2.69, 14.6, 0.0], ["Rh", "bulk", null, 12, 2.69, 2.69, 13.7, 0.0]]}, "r²SCAN_other_forms": [{"repeat_in_coincidence_cells": 1, "boundary_energy_J_m2": 1.422, "excess_volume_A3_per_A2": 0.28}, {"repeat_in_coincidence_cells": 1, "boundary_energy_J_m2": 1.493, "excess_volume_A3_per_A2": 0.29}], "r²SCAN_structure": {"about": "The relaxed bicrystal, in Cartesian Å. One boundary lies at z = 12.13, and the other at about 0.", "cell": [[6.583, 0.0, 0.0], [-2.194, 12.118, 0.0], [0.0, 0.0, 24.255]], "atoms": ["Rh 0.46 6.31 0.49", "Rh 0.49 3.69 0.52", "Rh 0.51 1.02 0.55", "Rh -1.68 10.46 0.58", "Rh 5.08 7.94 0.85", "Rh 4.97 5.03 1.30", "Rh 4.95 2.36 1.34", "Rh 2.74 11.82 1.38", "Rh 2.70 9.11 1.42", "Rh 2.70 6.46 1.85", "Rh 2.72 3.75 1.95", "Rh 2.73 1.07 2.00", "Rh 0.52 10.52 2.11", "Rh 0.55 7.89 2.47", "Rh 0.56 5.14 2.74", "Rh 0.55 2.44 2.82", "Rh -1.65 11.91 2.90", "Rh -1.67 9.27 3.09", "Rh 4.93 6.60 3.36", "Rh 4.94 3.85 3.59", "Rh 4.93 1.17 3.68", "Rh 2.72 10.63 3.77", "Rh 2.74 7.98 3.98", "Rh 2.76 5.24 4.20", "Rh 2.75 2.55 4.34", "Rh 0.54 12.01 4.45", "Rh 0.53 9.37 4.64", "Rh 0.55 6.67 4.89", "Rh 0.56 3.93 5.09", "Rh 0.56 1.26 5.22", "Rh -1.65 10.74 5.37", "Rh 4.93 8.08 5.55", "Rh 4.94 5.36 5.75", "Rh 4.95 2.65 5.94", "Rh 4.94 0.00 6.06", "Rh 2.73 9.47 6.19", "Rh 2.74 6.76 6.38", "Rh 2.75 4.03 6.58", "Rh 2.75 1.38 6.76", "Rh 0.54 10.86 6.90", "Rh 0.54 8.19 7.04", "Rh 0.54 5.45 7.24", "Rh 0.56 2.74 7.49", "Rh 0.56 0.11 7.67", "Rh -1.65 9.57 7.79", "Rh 4.92 6.87 7.93", "Rh 4.94 4.14 8.14", "Rh 4.96 1.48 8.36", "Rh 2.75 10.95 8.45", "Rh 2.74 8.27 8.54", "Rh 2.75 5.52 8.76", "Rh 2.77 2.85 9.04", "Rh 2.75 0.21 9.23", "Rh 0.54 9.67 9.30", "Rh 0.54 6.98 9.39", "Rh 0.54 4.23 9.66", "Rh 0.58 1.60 10.02", "Rh -1.63 11.05 10.12", "Rh 4.96 8.37 10.18", "Rh 4.98 5.66 10.28", "Rh 4.98 3.01 10.70", "Rh 4.94 0.30 10.75", "Rh 2.73 9.76 10.79", "Rh 2.71 7.09 10.83", "Rh 2.60 4.18 11.27", "Rh 2.77 1.66 11.55", "Rh 0.59 11.10 11.58", "Rh 0.61 8.42 11.61", "Rh 0.63 5.80 11.64", "Rh 3.93 5.80 12.61", "Rh 3.90 8.42 12.65", "Rh 3.88 11.10 12.67", "Rh 6.07 1.66 12.70", "Rh -0.69 4.18 12.98", "Rh -0.59 7.09 13.42", "Rh -0.56 9.76 13.47", "Rh 1.64 0.30 13.50", "Rh 1.69 3.01 13.55", "Rh 1.69 5.66 13.98", "Rh 1.67 8.37 14.08", "Rh 1.66 11.05 14.13", "Rh 3.87 1.60 14.24", "Rh 3.84 4.23 14.60", "Rh 3.83 6.98 14.87", "Rh 3.83 9.67 14.95", "Rh 6.04 0.21 15.02", "Rh 6.06 2.85 15.21", "Rh -0.54 5.52 15.49", "Rh -0.55 8.27 15.71", "Rh -0.54 10.95 15.80", "Rh 1.67 1.48 15.89", "Rh 1.65 4.14 16.11", "Rh 1.63 6.87 16.33", "Rh 1.64 9.57 16.46", "Rh 3.85 0.11 16.58", "Rh 3.86 2.74 16.77", "Rh 3.84 5.45 17.01", "Rh 3.83 8.19 17.22", "Rh 3.83 10.86 17.35", "Rh 6.04 1.38 17.50", "Rh -0.55 4.03 17.67", "Rh -0.55 6.76 17.88", "Rh -0.56 9.47 18.07", "Rh 1.65 0.00 18.19", "Rh 1.66 2.65 18.32", "Rh 1.65 5.36 18.50", "Rh 1.64 8.08 18.71", "Rh 1.64 10.74 18.89", "Rh 3.85 1.26 19.03", "Rh 3.85 3.93 19.16", "Rh 3.84 6.67 19.37", "Rh 3.82 9.37 19.62", "Rh 3.83 12.01 19.80", "Rh 6.04 2.55 19.92", "Rh -0.53 5.24 20.06", "Rh -0.55 7.98 20.27", "Rh -0.57 10.63 20.49", "Rh 1.64 1.17 20.58", "Rh 1.65 3.85 20.67", "Rh 1.64 6.60 20.89", "Rh 1.62 9.27 21.17", "Rh 1.64 11.91 21.36", "Rh 3.85 2.44 21.43", "Rh 3.85 5.14 21.52", "Rh 3.84 7.89 21.79", "Rh 3.81 10.52 22.15", "Rh 6.02 1.07 22.25", "Rh -0.57 3.75 22.31", "Rh -0.59 6.46 22.41", "Rh -0.59 9.11 22.83", "Rh -0.55 11.82 22.88", "Rh 1.66 2.36 22.91", "Rh 1.68 5.03 22.96", "Rh 1.78 7.94 23.40", "Rh 1.61 10.46 23.68", "Rh 3.80 1.02 23.71", "Rh 3.78 3.69 23.74", "Rh 3.75 6.31 23.77"]}, "notes_on_the_results": {"doubts": ["In r²SCAN the cleaved cell is spin-polarised."]}, "run_times": ["search for the boundary's low forms, on the learned potential NEP89 (in LAMMPS) and the learned potential PET-MAD, 2 runs: 496 to 514 s each on 16 vCPUs (Intel Xeon).", "r²SCAN relaxation of the bulk, in our DFT code (1 atoms): 15 s on 16 vCPUs (AMD EPYC).", "r²SCAN relaxation of one form of the boundary, with single points of it and of the perfect crystal, in our DFT code, 3 runs (136 to 138 atoms): 237 to 343 s each on 32 vCPUs (AMD EPYC).", "r²SCAN single points of the bicrystal and the perfect crystal, in our DFT code, 3 runs (136 to 138 atoms): 1,347 to 7,803 s each on 32 vCPUs (AMD EPYC, Intel Xeon).", "search for the weakest cut, on the learned potential PET-MAD (138 atoms): 144 s on 16 vCPUs (AMD EPYC).", "r²SCAN relaxation and single point of the cleaved cell, in our DFT code, 2 runs (138 atoms): 5,505 to 7,261 s each on 32 vCPUs (AMD EPYC).", "PBEsol relaxation of the bulk, in our DFT code (1 atoms): 12 s on 16 vCPUs (AMD EPYC).", "PBEsol single points of the bicrystal and the perfect crystal, in our DFT code (138 atoms): 853 s on 32 vCPUs (AMD EPYC).", "PBEsol single point of the cleaved cell, in our DFT code (138 atoms): 421 s on 32 vCPUs (AMD EPYC).", "RPBE relaxation of the bulk, in our DFT code (1 atoms): 13 s on 16 vCPUs (AMD EPYC).", "RPBE single points of the bicrystal and the perfect crystal, in our DFT code (138 atoms): 766 s on 32 vCPUs (AMD EPYC).", "RPBE single point of the cleaved cell, in our DFT code (138 atoms): 762 s on 32 vCPUs (AMD EPYC).", "search for the perfect crystal's weakest flat cut, on the learned potential PET-MAD (82 atoms): 36 s on 8 vCPUs (AMD EPYC).", "r²SCAN relaxation and single point of the cleaved cell, in our DFT code (82 atoms): 4,012 s on 16 vCPUs (Intel Xeon 6975P-C)."]}